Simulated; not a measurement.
{"material": "A free film of monoclinic (P2₁/c) Hf0.5Zr0.5O2 with (001) faces, 6 layers of cations thick, in a 2×1 cell, at its crystal's own lattice, bare, doped with 1 × (1 Ce for Hf) in the cell", "series": ["A free film of Hf0.5Zr0.5O2, 6 layers of cations thick, with 4 in each, at its crystal's own lattice, doped with 1 × (1 Ce for Hf) in the cell. What changes is the phase and its face.", "A free film of monoclinic (P2₁/c) Hf0.5Zr0.5O2 with (001) faces, 6 layers of cations thick, in a 2×1 cell, at its crystal's own lattice, bare, doped with 1 × (a dopant's neutral group) in the cell. What changes is the dopant.", "A free film of a compound in the phase monoclinic (P2₁/c) with (001) faces, 6 layers of cations thick, in a 2×1 cell, at its crystal's own lattice, bare, doped with 1 × (1 Ce for the host's cation) in the cell. What changes is the compound."], "method": "Plane-wave PAW DFT in VASP 6.6.1, with static nuclei and a 600 eV cutoff, on a neutral periodic film of Zr12Hf11CeO48 with 14 Å of vacuum and a dipole correction. It was cut from the crystal's r²SCAN+rVV10 structure (indexed on a cell of 5.109, 5.208 and 5.269 Å at 90.0°, 99.2° and 90.0°), with a face of 10.217 × 5.208 Å at 90.0°. Hf and Zr fill alternate planes, which cross the film. Energies are on a 1×2 k-mesh that is shifted off Γ. Levels are on a 1×2 one with Γ, which can miss a band's edge, and so are HSE06's energies, as differences from r²SCAN+rVV10's. One-shot HSE06 is HSE06's energy and levels on r²SCAN+rVV10's orbitals, without self-consistency. There is no vibrational energy, substrate or electrode. The cell has 24 cation sites, 4 in each layer, so the dopants aren't dilute. At each depth the learned potential PET-MAD, with an electrostatic term of ours, searched their sites and surroundings, from the undoped film's r²SCAN+rVV10 structure. The dopants stay in the named layers of cations, or for an anion beside them, and anything that only balances their charge may lie about a layer further. The middle is only 2 layers under a face's, so it isn't the bulk. It is both central layers, which dopants may share, so the sign of the vacuum's step there can depend on which the search took. A dopant may also take a Zr's place, and that Zr then takes a nearby Hf's in its layer. r²SCAN+rVV10 relaxed the lowest few, with every atom free and steps from PET-MAD, and the other functionals' values are single points on the lowest that keeps the phase, or failing that the lowest. For the solution energy the undoped film takes up 1 cation of fluorite CeO2 and gives off 1 cation of monoclinic HfO2. By our own mark, a doped film keeps its phase if the bonds of the half of its cations that lie furthest from the dopants are, as vectors, within 0.16 Å of the undoped film's on average.", "known_errors": ["r²SCAN+rVV10's segregation energies, against 4 estimated from annealed surfaces (Y in ZrO2 and Al2O3, Ca in MgO and Mg in Al2O3): 143% off on average (our mark is 50%), and 3 are too large in size; 4 of 4 have the right sign. This missed our marks. Their trends across dopants, and the solution energies, are unchecked.", "The crystals' ionisation energies in HSE06, one-shot or self-consistent, against 9 from photoemission on oxides and GaN: 7% off on average (our mark is 10%), and 3 are too large in size; the changes between them are 71% off (mark 50%), and 24 of 27 go the right way. This missed our marks.", "A search with twice the effort, from another seed, found a lower form, by over 0.05 eV a cell, in 3 of 35 of the dopants' depths that keep their phase. The largest gain was 1.05 eV a cell, or 70% of their mean solution energy.", "In PBEsol, Quantum ESPRESSO's energies for each area differ from VASP's by 1.1% on average, in 82 of our bare films.", "On average over the 306 of our bare Hf0.5Zr0.5O2 films that had both, one-shot HSE06 differs from self-consistent HSE06 by 0.2% in the energy for each area, +0.05 eV (+0.6%) in the ionisation energy and +0.13 eV (+2.4%) in the gap.", "A dopant's own empty level may be further off. One-shot gaps are wider than self-consistent ones by 10% in TiO2, 32% in CeO2, and within 5% of them in our other compounds that had both.", "A doped film often has several nearly tied forms, and which is lowest can change the vacuum's step by 1 eV, or as much as its whole size."], "thickness_at_the_crystal's_density_nm": 1.56, "segregation_energy_eV_per_Ce": {"about": "The film's energy with the dopants there, over that with them in its middle.", "in the top layer": {"r²SCAN+rVV10": -1.149, "r²SCAN": -1.164, "PBEsol": -1.217, "LDA": -1.271, "one-shot HSE06": -1.212, "methods_agree_on_the_sign": "yes"}, "in the second layer": {"r²SCAN+rVV10": -0.448, "r²SCAN": -0.448, "PBEsol": -0.588, "LDA": -0.67, "one-shot HSE06": -0.537, "methods_agree_on_the_sign": "yes"}}, "about_the_edges": "Against the vacuum beside each face. The film's own edges are its last filled and first empty levels, wherever in the film they lie.", "the_undoped_film's_own_edges_eV": {"r²SCAN+rVV10": {"top": {"ionisation_energy": 7.33, "electron_affinity": 3.25}, "bottom": {"ionisation_energy": 7.81, "electron_affinity": 3.73}, "gap": 4.08}, "one-shot HSE06": {"top": {"ionisation_energy": 8.1, "electron_affinity": 2.8}, "bottom": {"ionisation_energy": 8.58, "electron_affinity": 3.28}, "gap": 5.3}}, "about_the_sites": "Coordinations are Hoppe's effective ones, with their weighted bond lengths, and charges are Bader's.", "with_the_dopants": {"in the top layer": {"search": "PET-MAD relaxed 186 starts, of which 0 left the phase, and r²SCAN+rVV10 relaxed 3. Of PET-MAD's starts, 12 came from the forms that like dopants or hosts take. The others ended +0.16 and +0.40 eV from this one.", "r²SCAN+rVV10_change_in_the_bonds_far_from_them_A": 0.02, "that_change_in_each_layer_from_the_top_A": [0.58, 0.19, 0.06, 0.03, 0.01, 0.01], "solution_energy_eV_per_Ce": {"r²SCAN+rVV10": -0.532, "r²SCAN": -0.512, "PBEsol": -0.557, "LDA": -0.616, "one-shot HSE06": -0.596, "methods_agree_on_the_sign": "yes"}, "change_from_the_undoped_film_in_the_top's_vacuum_over_the_bottom's_eV": {"r²SCAN+rVV10": 0.0, "r²SCAN": 0.0, "PBEsol": -0.03, "LDA": -0.03}, "the_film's_own_edges_eV": {"r²SCAN+rVV10": {"top": {"ionisation_energy": 7.64, "electron_affinity": 5.47}, "bottom": {"ionisation_energy": 8.12, "electron_affinity": 5.95}, "gap": 2.17}, "one-shot HSE06": {"top": {"ionisation_energy": 8.39, "electron_affinity": 3.6}, "bottom": {"ionisation_energy": 8.87, "electron_affinity": 4.08}, "gap": 4.79}}, "r²SCAN+rVV10_sites": [{"what": "Ce", "depth_under_the_top_layer_A": -0.25, "coordination": 4.6, "bond_A": 2.188, "bader_charge_e": 2.36}]}, "in the second layer": {"search": "PET-MAD relaxed 187 starts, of which 0 left the phase, and r²SCAN+rVV10 relaxed 3. Of PET-MAD's starts, 13 came from the forms that like dopants or hosts take. The others ended +0.44 and +0.51 eV from this one.", "r²SCAN+rVV10_change_in_the_bonds_far_from_them_A": 0.09, "that_change_in_each_layer_from_the_top_A": [0.61, 0.32, 0.14, 0.07, 0.03, 0.03], "solution_energy_eV_per_Ce": {"r²SCAN+rVV10": 0.168, "r²SCAN": 0.204, "PBEsol": 0.072, "LDA": -0.015, "one-shot HSE06": 0.079, "methods_agree_on_the_sign": "too close to tell"}, "change_from_the_undoped_film_in_the_top's_vacuum_over_the_bottom's_eV": {"r²SCAN": 0.74, "PBEsol": 0.66, "LDA": 0.67}, "the_film's_own_edges_eV": {"r²SCAN+rVV10": {"top": {"ionisation_energy": 8.25, "electron_affinity": 6.36}, "bottom": {"ionisation_energy": 7.99, "electron_affinity": 6.1}, "gap": 1.89}, "one-shot HSE06": {"top": {"ionisation_energy": 9.01, "electron_affinity": 4.49}, "bottom": {"ionisation_energy": 8.75, "electron_affinity": 4.22}, "gap": 4.52}}, "r²SCAN+rVV10_sites": [{"what": "Ce", "depth_under_the_top_layer_A": 2.48, "coordination": 6.6, "bond_A": 2.299, "bader_charge_e": 2.38}]}, "in the middle": {"search": "PET-MAD relaxed 187 starts, of which 0 left the phase, and r²SCAN+rVV10 relaxed 3. Of PET-MAD's starts, 13 came from the forms that like dopants or hosts take. The others ended +0.00 and +0.04 eV from this one.", "r²SCAN+rVV10_change_in_the_bonds_far_from_them_A": 0.07, "that_change_in_each_layer_from_the_top_A": [0.04, 0.06, 0.11, 0.19, 0.2, 0.12], "solution_energy_eV_per_Ce": {"r²SCAN+rVV10": 0.616, "r²SCAN": 0.652, "PBEsol": 0.66, "LDA": 0.654, "one-shot HSE06": 0.616, "methods_agree_on_the_sign": "yes"}, "change_from_the_undoped_film_in_the_top's_vacuum_over_the_bottom's_eV": {"r²SCAN+rVV10": -0.02, "r²SCAN": -0.02, "PBEsol": -0.01, "LDA": -0.01}, "the_film's_own_edges_eV": {"r²SCAN+rVV10": {"top": {"ionisation_energy": 7.35, "electron_affinity": 5.51}, "bottom": {"ionisation_energy": 7.85, "electron_affinity": 6.01}, "gap": 1.84}, "one-shot HSE06": {"top": {"ionisation_energy": 8.12, "electron_affinity": 3.65}, "bottom": {"ionisation_energy": 8.62, "electron_affinity": 4.15}, "gap": 4.47}}, "r²SCAN+rVV10_sites": [{"what": "Ce", "depth_under_the_top_layer_A": 8.1, "coordination": 6.4, "bond_A": 2.268, "bader_charge_e": 2.38}]}}, "r²SCAN+rVV10_structure_with_the_dopants_in_the_top_layer": {"cell_A": [[10.217, 0.0, 0.0], [0.0, 5.208, 0.0], [0.0, 0.0, 29.3]], "fractional_positions": {"O": "0.6893 0.6924 0.7613; 0.9195 0.1689 0.7608; 0.2114 0.1192 0.7605; 0.5065 0.1857 0.7512; 0.4276 0.6843 0.7064; 0.9297 0.6798 0.7056; 0.7241 0.2358 0.6851; 0.2269 0.2850 0.6786; 0.2120 0.7988 0.6723; 0.6943 0.7412 0.6700; 0.9835 0.2447 0.6636; 0.4801 0.2596 0.6614; 0.9712 0.7890 0.6131; 0.4701 0.7999 0.6126; 0.7728 0.2559 0.5950; 0.2727 0.2576 0.5923; 0.2320 0.7489 0.5834; 0.7334 0.7507 0.5827; 0.0360 0.2095 0.5685; 0.5403 0.2063 0.5681; 0.0094 0.6974 0.5225; 0.5097 0.6985 0.5224; 0.8147 0.2460 0.5052; 0.3158 0.2454 0.5038; 0.2738 0.7540 0.4950; 0.7754 0.7552 0.4930; 0.0823 0.2966 0.4775; 0.5828 0.2977 0.4774; 0.0523 0.7976 0.4308; 0.5590 0.7925 0.4306; 0.8564 0.2545 0.4161; 0.3576 0.2498 0.4153; 0.3164 0.7420 0.4070; 0.8179 0.7521 0.4023; 0.1204 0.2073 0.3882; 0.6197 0.2276 0.3868; 0.1220 0.7373 0.3366; 0.6193 0.7875 0.3327; 0.8872 0.2608 0.3300; 0.3734 0.1812 0.3270; 0.3783 0.6899 0.3223; 0.8741 0.7659 0.3117; 0.1576 0.2838 0.2956; 0.6520 0.3382 0.2934; 0.1044 0.7831 0.2459; 0.3908 0.8482 0.2412; 0.6715 0.8342 0.2395; 0.8995 0.2820 0.2387", "Ce": "0.0718 0.3777 0.7326", "Zr": "0.7983 0.9342 0.7278; 0.3540 0.0456 0.7166; 0.8527 0.5260 0.6421; 0.3382 0.5496 0.6403; 0.3852 0.9610 0.5512; 0.8856 0.9564 0.5511; 0.4278 0.5420 0.4615; 0.9275 0.5396 0.4606; 0.4687 0.9566 0.3722; 0.9727 0.9607 0.3701; 0.0081 0.5151 0.2770; 0.5344 0.6539 0.2718", "Hf": "0.5875 0.4734 0.7188; 0.1237 0.0448 0.6278; 0.6235 0.0410 0.6275; 0.6659 0.4602 0.5380; 0.1649 0.4571 0.5374; 0.2071 0.0386 0.4480; 0.7085 0.0481 0.4475; 0.2538 0.4431 0.3582; 0.7393 0.4825 0.3568; 0.2478 0.9322 0.2838; 0.7832 0.0690 0.2746"}}, "run_times": ["a crystal's r²SCAN+rVV10 relaxation in VASP, with steps from PET-MAD, 8 runs (12 to 24 atoms): 246 to 776 s each on 16 vCPUs (AMD EPYC, Intel Xeon).", "a search of the faces with the learned potential PET-MAD, 4 runs (36 to 72 atoms): 219 to 600 s each on 16 vCPUs (AMD EPYC, Intel Xeon).", "a film's r²SCAN+rVV10 relaxation in VASP, with steps from PET-MAD, 13 runs (36 to 72 atoms): 715 to 1,937 s each on 16 vCPUs (AMD EPYC, Intel Xeon).", "a search of the dopants' sites with the learned potential PET-MAD, 6 runs (72 atoms): 95 to 267 s each on 32 vCPUs (AMD EPYC, Intel Xeon).", "a search of the dopants' sites with the learned potential PET-MAD, 10 runs (72 atoms): 14 to 124 s each on 8 vCPUs (AMD EPYC, Intel Xeon).", "a film's single points in VASP, in r²SCAN+rVV10, r²SCAN, PBEsol and the LDA, with Bader's charges by critic2, 4 runs (72 atoms): 2,049 to 3,112 s each on 16 vCPUs (AMD EPYC, Intel Xeon).", "a film's one-shot HSE06 single point in VASP, after one in r²SCAN+rVV10, 4 runs (72 atoms): 1,168 to 3,046 s each on 16 vCPUs (AMD EPYC, Intel Xeon).", "a crystal's single points in VASP, in r²SCAN+rVV10, r²SCAN, PBEsol and the LDA, with Bader's charges by critic2 (24 atoms): 379 s on 8 vCPUs (AMD EPYC).", "a crystal's one-shot HSE06 single point in VASP, after one in r²SCAN+rVV10 (24 atoms): 148 s on 16 vCPUs (AMD EPYC).", "a crystal's single points in VASP, in r²SCAN+rVV10, r²SCAN, PBEsol and the LDA, with Bader's charges by critic2, 2 runs (12 atoms): 176 to 230 s each on 16 vCPUs (AMD EPYC).", "a crystal's one-shot HSE06 single point in VASP, after one in r²SCAN+rVV10, 2 runs (12 atoms): 135 to 158 s each on 8 vCPUs (AMD EPYC)."]}